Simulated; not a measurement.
{"formula": "Ti2GeC", "space_group": "P6_3/mmc", "property": "relaxed structure and ground state", "method": {"name": "BEEF-vdW", "program": "VASP 6.6.1", "in_general": "The crystal is relaxed with density functional theory in VASP, a plane-wave PAW code, using BEEF-vdW, a nonlocal van der Waals functional that was trained on molecules, solids and surfaces, with spin. DFT starts from a learned potential's guess (PET-MAD or PET-OMat) where that lies near the starting structure, and from the starting structure too where the guess goes far. A few collinear magnetic orders are tried wherever a moment survives, and the relaxation keeps the starting symmetry unless such an order lowers it. All this is at 0 K, for perfectly ordered crystals, without zero-point energy, spin–orbit coupling or a Hubbard U. VASP gives the energies, forces and stresses, and our own optimiser moves the atoms and the cell, with the stress corrected for the finite cutoff."}, "structure": {"cell": {"a": 3.091, "c": 12.999}, "sites": [["Ti", "4f", "1/3", "2/3", 0.589], ["Ge", "2c", "1/3", "2/3", 0.25], ["C", "2a", 0, 0, 0]], "relaxed_in": "BEEF-vdW", "starting_structure": "a calculated one from the Materials Project", "before_relaxation": {"space_group": "P6_3/mmc", "cell": {"a": 3.087, "c": 12.916}, "sites": [["Ti", "4f", "1/3", "2/3", 0.5893], ["Ge", "2c", "1/3", "2/3", 0.25], ["C", "2a", 0, 0, 0]]}}, "values": {"volume_Å3_per_atom": 13.44, "density_g_per_cm3": 5.57, "formation_energy_eV_per_atom": -0.782, "band_gap_eV": 0.0, "magnetic_order": "none"}, "notes_on_the_results": {"notes": ["Relaxed Ti₂GeC: space group P6_3/mmc, 8 atoms in the primitive cell, 13.44 Å³ per atom, 5.57 g/cm³", "Neighbours: Ti has 3 C at 2.13 Å, 3 Ge at 2.75 Å and 9 Ti (3 at 2.92 and 6 at 3.09 Å). Ge has 6 Ti at 2.75 Å and 6 Ge at 3.09 Å [anticuboctahedron]. C has 6 Ti at 2.13 Å [CTi₆ octahedron, angles 87 to 93°].", "Formation energy: −0.782 eV per atom, from hcp Ti (space group P6_3/mmc), Ge (space group Fd-3m) and graphite (space group P6_3/mmc).", "Magnetism: no moments. No lower state came from starting with parallel spins.", "Band gap (BEEF-vdW): none, so it is a metal. The density of states at the Fermi level, averaged over about 0.1 eV, is 0.46 per eV per atom."]}, "run_times": {"this_calculation": ["VASP, BEEF-vdW single point, 4 runs (8 atoms): from 49 s (300 k-points, light settings) to 1.7 min (300 k-points, spin-polarised, light settings) on 16 vCPUs (AMD EPYC), summing to 4.9 min.", "The learned potential PET-OMat, finite-difference Hessian to precondition DFT's relaxation, 2 runs (8 atoms): 8 to 11 s each on 4 vCPUs (AMD EPYC).", "VASP, BEEF-vdW relaxation, 2 runs (8 atoms): 3.4 min (300 k-points, 4 steps) and 3.4 min (507 k-points, 3 steps) on 16 vCPUs (AMD EPYC).", "VASP, BEEF-vdW single point with band energies (8 atoms, 507 k-points, bands at 114 k-points): 1.9 min on 16 vCPUs (AMD EPYC).", "Together these used 3.7 vCPU-hours."]}}